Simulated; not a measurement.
{"formula": "SrCuSn2Se4", "space_group": "Cmcm", "property": "plasma frequency and Fermi velocity", "method": {"name": "r²SCAN+rVV10", "program": "The DFT code and BoltzTraP2 26.3.1", "known_error": "In our tests on 28 metals, its plasma frequencies missed the measured ones by 13% in the median and were mostly too high, most of all in the magnets Fe and FeSn, at 1.7 and 2.6 times the measured."}, "notes": ["BoltzTraP2 interpolated the bands from 114 irreducible k-points. The sums over the Fermi surface are at 300 K, without spin–orbit coupling. The plasma frequency is Drude's, unscreened. All electrons are taken to have one mean free path λ, which isn't calculated. Correlations that make electrons heavier are left out."], "values": {"plasma_frequency_eV": 2.42, "rms_fermi_velocity_1e5_m_per_s": 4.43, "resistivity_times_mean_free_path_1e-16_ohm_m2": 39.4, "lowest_plasma_frequency_eV": 1.95, "highest_plasma_frequency_eV": 3.1, "resistivity_times_mean_free_path_along_best_axis_1e-16_ohm_m2": 24.5, "resistivity_times_mean_free_path_along_worst_axis_1e-16_ohm_m2": 60.8}, "structure": {"cell": {"a": 4.157, "b": 13.465, "c": 14.368}, "sites": [["Sr", "4c", 0, 0.1081, 0.25], ["Cu", "4c", 0, 0.8433, 0.25], ["Sn", "8f", 0, 0.3663, 0.0573], ["Se", "4a", 0, 0, 0], ["Se", "4c", 0, 0.4349, 0.25], ["Se", "8f", 0, 0.2759, 0.6218]], "relaxed_in": "r²SCAN+rVV10", "starting_structure": "a calculated one from the Alexandria database"}, "ground_state": {"method": "r²SCAN+rVV10", "program": "dft", "energy_above_hull_meV_per_atom": 70, "magnetic_order": "none"}, "notes_on_the_results": {"notes": ["The plasma frequency is 3.10 eV along c, 2.04 along b and 1.95 along a, with a root mean square of 2.42. On their own k-mesh, these sums have 0.29 states per eV and atom at the Fermi level.", "The resistivity times λ is 24.5 × 10⁻¹⁶ Ω m² along c, 53.1 along b and 60.8 along a, with a harmonic mean of 39.4."]}, "run_times": {"this_property": ["r²SCAN+rVV10 single point with band energies, 3 runs (16 atoms, 180 k-points): from 26 s (bands at 50 k-points) to 92 s (bands at 320 k-points) on 16 vCPUs (Intel Xeon), summing to 2.4 min.", "BoltzTraP2, band interpolation and Boltzmann transport, 2 runs (16 atoms, 6 bands): 3 s (114 irreducible k-points) and 4 s (50 irreducible k-points) on 4 vCPUs (AMD EPYC).", "Together these used 39 vCPU-minutes."]}}